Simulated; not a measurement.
{"formula": "Y3Pt7Cu2", "space_group": "R-3m", "property": "optical response and colour of a metal", "method": {"name": "r²SCAN", "program": "dft", "known_error": "In our tests on 21 metals, its reflectance near 633 nm missed the measured one by 4 percentage points in the median, but by 19 to 28 in copper, TiN and AuAl₂, and in an earlier test by 38 in VN."}, "notes": ["The spectrum is that of independent particles, without local fields or spin–orbit coupling. The free electrons' damping isn't calculated, but taken as 0.1 eV. The transitions between bands are smeared by 0.1 eV, and their lifetimes, which would smooth peaks and dips, are left out.", "A reflectance is a flat surface's at normal incidence, and the colour is that of its mirror reflection in daylight. They and ε are means over polarisations. The film is free-standing and has that mean ε, and the sunlight is AM1.5G. The sphere is far smaller than the wavelength, and a value for a range is a mean over photon energy. The dip is the lowest clear local minimum from 390 to 750 nm, and its place is only rough.", "The lowest plasmon is taken as the first energy at which ε₁ rises through zero with an ε₂ under 2, or under 5 if that zero is sharp."], "structure": {"cell": {"a": 5.392, "c": 25.279}, "sites": [["Y", "3a", 0, 0, 0], ["Y", "6c", 0, 0, 0.139], ["Pt", "3b", 0, 0, 0.5], ["Pt", "18h", 0.1648, 0.8352, 0.2524], ["Cu", "6c", 0, 0, 0.3337]], "relaxed_in": "r²SCAN", "starting_structure": "a calculated one from the Alexandria database"}, "values": {"unscreened_plasma_energy_of_free_electrons_eV": 2.89, "least_unscreened_plasma_energy_over_polarisations_eV": 2.75, "polarisation_of_plasmon_and_onset": "none, as they are those of the mean ε", "lowest_plasmon_eV": null, "interband_onset_eV": null, "reflectance_percent": {"450 nm": 61, "550 nm": 59, "633 nm": 59, "650 nm": 59}, "permittivity_at_633_nm": {"ε1": -1.5, "ε2": 22}, "dip_in_reflectance": {"wavelength_nm": 620, "reflectance_percent": 59}, "interband_ε2": {"0.5 eV": 74, "0.75 eV": 57, "1 eV": 48, "1.25 eV": 42, "1.5 eV": 34, "2 eV": 22, "3 eV": 13, "5 eV": 5.8}, "plasmonic_quality_−ε1/ε2_at_633_nm": 0.07, "colour_CIELAB": {"L*": 82, "a*": -1, "b*": -1, "C*": 1}, "sunlight_absorbed_by_an_opaque_piece_percent": 38, "daylight_through_a_10_nm_film_percent": 19, "width_of_hyperbolic_range_eV": 0.0, "absorption_of_a_small_sphere_in_water_um2_per_um3": {"400 to 700 nm": 14, "700 to 1350 nm": 4.1}, "mean_interband_ε2_from_800_to_2500_nm": 49}, "ground_state": {"method": "r²SCAN", "program": "dft", "energy_above_hull_meV_per_atom": 31, "magnetic_order": "none"}, "notes_on_the_results": {"notes": ["The free electrons' plasma energy is 2.89 eV (3.0 across c and 2.7 along c). The mean ε₁ first rises through zero at 0.51 eV, but with an ε₂ of 79 that is too damped to count as a plasmon. The mean ε has no plasmon up to 24 eV.", "The mean ε₂ of the transitions between bands is already over 1 at 0.3 eV, the lowest energy that is looked at, so no onset is given.", "At 633 nm, by axis, ε is 6.4 + 23i across c and −17 + 20i along c. Depending on the polarisation, it reflects 52% across c and 73% along c, a contrast of 21 points.", "The absorption of a small sphere of it in water has no strong, clear peak between 0.5 and 5 eV, but rises to 80 μm² per μm³ by 5 eV. The sphere's plasmon needs ε₁ near −3.5 and a small ε₂.", "From 1.33 eV to 2.41 eV, ε₁ is negative for one polarisation and positive for another, and that is the widest of several such stretches. But to count as hyperbolic it has to be larger in size than ε₂ in both, and no such range is 0.05 eV wide. Within that stretch it comes nearest at 2.00 eV, where ε is 6.6 + 23i across c and −16 + 19i along c."]}, "run_times": {"this_property": ["r²SCAN single point with independent-particle optics (12 atoms, 320 k-points, 212 bands, k·p interpolation between the k-points): 2.6 min on 4 vCPUs (AMD EPYC)."]}}